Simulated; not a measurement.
{"formula": "Nb2Se9", "space_group": "P-1", "property": "point defect", "of": {"defect": "Br on Se's site", "site": ["Se", "2i", 0.2303, 0.4265, 0.0884]}, "method": {"name": "HSE06 supercell at one k-point, with the atoms held where r²SCAN+rVV10 left them after a search in PBEsol, and corrected for its size", "program": "VASP 6.6.1, with our DFT code for the band gap and the permittivities, and pydefect 0.10.1 for the correction", "known_error": "Twenty donors' levels were 0.13 eV from measured ones on average, but the eight deeper than 0.1 eV were 0.3 off and the worst 1.2."}, "notes": ["Only the nearest neighbours are listed, so longer bonds may be left out."], "caution": "Some of these results are doubtful; see the notes after them.", "values": {"host_band_gap_eV": 1.48, "stable_charges": [0, -1], "further_charges_may_be_stable": true, "transition_levels": [{"charges": "0/-1", "above_valence_band_eV": null, "below_conduction_band_eV": null}]}, "structure": {"cell": {"a": 8.213, "b": 8.351, "c": 8.464, "alpha": 98.83, "beta": 94.66, "gamma": 91.96}, "sites": [["Nb", "2i", 0.0838, 0.1375, 0.1023], ["Nb", "2i", 0.4109, 0.4022, 0.3626], ["Se", "2i", 0.0515, 0.5936, 0.7793], ["Se", "2i", 0.0759, 0.8405, 0.1747], ["Se", "2i", 0.1089, 0.2878, 0.4146], ["Se", "2i", 0.1666, 0.0258, 0.8104], ["Se", "2i", 0.2303, 0.4265, 0.0884], ["Se", "2i", 0.311, 0.6824, 0.5046], ["Se", "2i", 0.4046, 0.0954, 0.1913], ["Se", "2i", 0.4646, 0.3039, 0.6445], ["Se", "2i", 0.4734, 0.6889, 0.917]], "relaxed_in": "r²SCAN+rVV10", "starting_structure": "a calculated one from the Materials Project"}, "ground_state": {"method": "r²SCAN+rVV10", "program": "our DFT code", "energy_above_hull_meV_per_atom": 0, "magnetic_order": "none"}, "notes_on_the_results": {"notes": ["Charges from +1 to −1 were calculated, in a supercell of 66 atoms whose images lie 11.9 Å apart. There, at one mean-value k-point, away from Γ, VASP relaxed ten defect structures with PBEsol, and then, with r²SCAN+rVV10, the best at each charge that the defect held. A relaxation stops, often at its first step in the second functional, once it is predicted to gain under 4 meV more in the first or 8 meV in the second, and that gain is counted. One that runs out of steps may have up to 50 meV left. The size correction (after Kumagai and Oba) uses a static permittivity of 7 to 22 by axis. Of three sites it is on the one that is lowest at a charge of +1, by 0.34 and 0.53 eV in PBEsol. Its other charges were started only there, and on another site its levels may differ. Of the nine sites that Se has, only three were calculated.", "VASP then ran HSE06 on two of the defect's structures and on the perfect cell, with the atoms held. Those are the states that were stable in r²SCAN or might become so, and the hybrid hasn't tested any other charge. The valence-band top is the perfect cell's highest level, moved by r²SCAN's step from its k-point to the true top, and the gap of 1.5 eV is HSE06's by our DFT code.", "A carrier is widely spread in the hybrid. In so small a cell its exchange with itself and the size correction then make its level too deep, so that isn't settled. In our tests such acceptors came out 0.15 to 0.35 eV deeper than measured.", "As the Fermi level rises through the gap, the defect's charge goes from 0 to −1. (0/−1) isn't settled, and came out 0.19 eV above the valence-band top and 1.29 eV below the conduction-band bottom. No positive state was found to be stable in the gap.", "Counting from the valence-band top, the study from r²SCAN+rVV10's energies, in the same gap, has (0/−1) not settled.", "At a charge of 0, with one unpaired electron and 85% of the atoms' spin on two Nb, it has 2 Nb at 2.75 Å and 2 Se at 3.23 to 3.30 Å, where Se had 2 Se at 2.66 Å and 2 Nb at 2.69 Å, and one Se atom has moved 1.0 Å away from the defect's site. At a charge of −1, it has 2 Nb at 2.78 Å and 4 Se at 3.24 to 3.37 Å, where Se had 4 Se at 2.65 to 3.47 Å and 2 Nb at 2.69 Å, and one Se atom has moved 0.9 Å away from the defect's site.", "At a charge of 0, HSE06 leaves a force of 1.1 eV/Å, net of any in the perfect cell, on an atom, so that state might gain up to some tenths of an eV by relaxing. At a charge of 0 a carrier has a wide orbital, which in so small a cell gains up to 0.08 eV too much by exchange with itself, so it may be bound that much less.", "The study in r²SCAN has this doubt. By a count of its electrons it could be a donor, but no run at a positive charge gave a state that is counted. r²SCAN's valence band lies above HSE06's, and may cover a donor level. So any level near that band may be wrong, and a positive charge may be stable.", "The remaining notes are on the crystal's structure and ground state.", "At its size, the gap in r²SCAN+rVV10 is typically 20 to 40% too narrow, by our tests, and can be under half the real one."]}, "run_times": {"this_property": ["Our DFT code, r²SCAN single point, 2 runs (22 atoms): 9 s (3×3×3 k-mesh) and 18 s (80 k-points) on 16 vCPUs (AMD EPYC).", "Our DFT code, r²SCAN single point with band energies, 4 runs (22 atoms): from 10 s (36 k-points, bands at 4 k-points) to 52 s (48 k-points, bands at 151 k-points) on 16 vCPUs (AMD EPYC), summing to 1.9 min.", "Our DFT code, HSE06 single point with band energies (22 atoms, 24 k-points, bands at 3 k-points): 6.0 min on 32 vCPUs (AMD EPYC).", "Our DFT code, r²SCAN DFPT Γ-point phonons, permittivity and Born charges with their ground state (22 atoms, 48 k-points, further k-points of its own for the field's response): 6.9 min on 16 vCPUs (AMD EPYC).", "pydefect, finite-size charge corrections, 10 runs: 2 to 3 s each on 4 vCPUs (AMD EPYC), summing to 23 s.", "Its runs, timed or not, include those on the perfect crystal, and the semilocal search for the defect's structures."]}}